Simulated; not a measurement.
{"formula": "IrHgIn3", "space_group": "Pm-3m", "property": "optical response and colour of a metal", "method": {"name": "r²SCAN", "program": "dft", "known_error": "In our tests on 21 metals, its reflectance near 633 nm missed the measured one by 4 percentage points in the median, but by 19 to 28 in copper, TiN and AuAl₂, and in an earlier test by 38 in VN."}, "notes": ["The spectrum is that of independent particles, without local fields or spin–orbit coupling. The free electrons' damping isn't calculated, but taken as 0.1 eV. The transitions between bands are smeared by 0.1 eV, and their lifetimes, which would smooth peaks and dips, are left out.", "A reflectance is a flat surface's at normal incidence, and the colour is that of its mirror reflection in daylight. They and ε are means over polarisations. The film is free-standing and has that mean ε, and the sunlight is AM1.5G. The sphere is far smaller than the wavelength, and a value for a range is a mean over photon energy.", "The lowest plasmon is taken as the first energy at which ε₁ rises through zero with an ε₂ under 2, or under 5 if that zero is sharp. The strongest peak of energy loss can lie far higher."], "structure": {"cell": {"a": 5.169}, "sites": [["Ir", "1a", 0, 0, 0], ["Hg", "1b", 0.5, 0.5, 0.5], ["In", "3d", 0.5, 0, 0]], "relaxed_in": "r²SCAN", "starting_structure": "a calculated one from the Open Quantum Materials Database"}, "values": {"unscreened_plasma_energy_of_free_electrons_eV": 2.83, "lowest_plasmon_eV": 0.69, "interband_onset_eV": null, "width_of_clear_window_above_plasmon_eV": 0.32, "reflectance_percent": {"450 nm": 55, "550 nm": 50, "633 nm": 44, "650 nm": 44}, "permittivity_at_633_nm": {"ε1": 19, "ε2": 12}, "interband_ε2": {"0.5 eV": 0.15, "0.75 eV": 0.03, "1 eV": 0.84, "1.25 eV": 5.9, "1.5 eV": 7.2, "2 eV": 13, "3 eV": 18, "5 eV": 6.7}, "colour_CIELAB": {"L*": 76, "a*": -2, "b*": -5, "C*": 6}, "sunlight_absorbed_by_an_opaque_piece_percent": 57, "daylight_through_a_10_nm_film_percent": 20, "absorption_of_a_small_sphere_in_water_um2_per_um3": {"400 to 700 nm": 8.9, "700 to 1350 nm": 2.1}, "mean_interband_ε2_from_800_to_2500_nm": 2.8}, "ground_state": {"method": "r²SCAN", "program": "dft", "energy_above_hull_meV_per_atom": 0, "magnetic_order": "none"}, "notes_on_the_results": {"notes": ["With the transitions between bands, the lowest plasmon lies at 0.69 eV, where the mean ε₁ rises through zero and ε₂, with the free electrons' part, is 2.4. With such a loss a zero counts only if its width is under a fifth of its energy, and this one's width is 0.09 eV, which depends on the assumed damping.", "Up to 8 eV, the mean ε₂ of the transitions between bands has a local peak of 28 at 2.6 eV. It is already over 1 at 0.3 eV, the lowest energy that is looked at, so no onset is given. But it falls under 1 higher up. Counting only energies below 5 eV, it stays there longest from 0.34 eV, and that stretch ends at 1.01 eV. It stays under 1 from the plasmon up to 1.01 eV, which is a clear window of 0.32 eV.", "Between 0.5 and 5 eV, a small sphere of it in water absorbs with its most prominent peak at 0.64 eV, where its cross-section for each volume is 22 μm² per μm³ and ε is −3.2 + 3.0i. By 5 eV that cross-section has risen further, to 77. The sphere's plasmon needs ε₁ near −3.5 and a small ε₂."]}, "run_times": {"this_property": ["r²SCAN single point with independent-particle optics (5 atoms, 500 k-points, 85 bands, k·p interpolation between the k-points): 39 s on 4 vCPUs (Intel Xeon)."]}}